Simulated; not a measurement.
{"formula": "Ba7CaIr2O12", "space_group": "R32", "property": "relaxed structure and formation energy", "method": {"name": "r²SCAN", "program": "Our DFT code, and our DFT code for spin–orbit coupling, in r²SCAN's locally collinear form", "known_error": "On oxides and halides in our tests, it missed measured formation enthalpies by 0.07 eV per atom and volumes by 1% on average. Its competing phases and elements may have used any of our builds. Put on one zero, their energies agreed within 0.13 meV per atom in nine of ten, but about one magnetic run in fifty ended in another state."}, "notes": ["A learned potential took the relaxation's first steps, and DFT finished it. No distortion of lower symmetry was looked for, except any that an order of spins or orbitals brings, so the crystal may be unstable against one.", "The values with spin–orbit coupling rest on a further run, with no atom moved and the spins started along c. All the others leave it out. In our tests on six compounds, our DFT code and VASP differed by 0.01 eV per atom on average in the coupling's effect on the formation energy.", "The hull is built from a list of measured and predicted phases of these elements, in the same method. Most of those were relaxed by a learned potential and then loosely by DFT, which in a few left the potential's cell as it was.", "In our tests the cohesive energies of 22 transition metals missed by 0.4 eV per atom on average, and a compound carries its elements' errors in proportion.", "A label such as Ba1 counts that element's sites, in the structure's order.", "The formation energy is relative to bcc Ba, fcc Ca, fcc Ir and O₂ molecules.", "Our list of phases has no other structure of this formula, so none was compared.", "Its two gaps alone don't show whether spin–orbit coupling has inverted the bands.", "The magnetic orders were compared without spin–orbit coupling, which is strong on Ir, and can change which is lowest.", "r²SCAN can choose the wrong magnetic order, or give one to a crystal that really has none."], "caution": "Some of these results are doubtful; see the notes after them.", "structure": {"cell": {"a": 10.262, "c": 12.195}, "sites": [["Ba", "3a", 0, 0, 0], ["Ba", "9d", 0.3645, 0, 0], ["Ba", "9e", 0.6385, 0, 0.5], ["Ca", "3b", 0, 0, 0.5], ["Ir", "6c", 0, 0, 0.2583], ["O", "18f", 0.0202, 0.1739, 0.1599], ["O", "18f", 0.0192, 0.8495, 0.6406]], "relaxed_in": "r²SCAN", "before_relaxation": {"source": "a guess, made by putting other elements into another crystal's structure, and relaxing or resizing it with learned potentials", "space_group": "R32", "cell": {"a": 10.228, "c": 12.202}, "sites": [["Ba", "3a", 0, 0, 0], ["Ba", "9d", 0.3642, 0, 0], ["Ba", "9e", 0.6388, 0, 0.5], ["Ca", "3b", 0, 0, 0.5], ["Ir", "6c", 0, 0, 0.2587], ["O", "18f", 0.0194, 0.1732, 0.16], ["O", "18f", 0.0193, 0.8496, 0.6398]]}}, "values": {"formation_energy_eV_per_atom": -2.441, "energy_above_hull_meV_per_atom": 8, "cohesive_energy_eV_per_atom": 5.38, "band_gap_eV": 0.14, "gap_is_direct": true, "least_direct_gap_eV": 0.14, "density_g_per_cm3": 7.07, "volume_Å3_per_atom": 16.85, "magnetic_order": "ferromagnetic", "kind_of_order_is_decided_in_this_method": false, "net_moment_μB_per_formula_unit": 2.0, "formation_energy_with_spin_orbit_eV_per_atom": -2.457, "band_gap_with_spin_orbit_eV": 0.3, "dimensions_of_bonding": 3, "is_polar": false, "nearest_neighbours_Å": {"Ir–O": 2.06, "Ca–O": 2.38, "Ba–O": 2.58}, "neighbours": {"Ba1": "6 O at 2.58 Å [distorted BaO₆ trigonal prism]", "Ba2 and Ba3": "8 O at 2.64 to 2.90 Å", "Ca": "6 O at 2.38 Å [distorted CaO₆ trigonal prism]", "Ir": "6 O (3 at 2.06 and 3 at 2.07 Å) [IrO₆ octahedron]", "O1": "1 Ir at 2.07 Å and 5 Ba at 2.58 to 2.90 Å", "O2": "1 Ir at 2.06 Å, 1 Ca at 2.38 Å and 4 Ba at 2.69 to 2.88 Å"}, "shortest_distances_of_other_pairs_Å": {"Ca–Ir": 2.95, "Ba–Ir": 3.15, "Ba–Ca": 3.71, "Ba–Ba": 3.74}, "lowest_mixture_of_other_formulas": [{"formula": "Ba4IrO6", "space_group": "R-3c", "share_of_atoms": 0.5, "formation_energy_eV_per_atom": -2.383, "structure_is_from": "the Materials Project"}, {"formula": "Ba3CaIrO6", "space_group": "R-3c", "share_of_atoms": 0.5, "formation_energy_eV_per_atom": -2.514, "structure_is_by_analogy": true}], "energy_above_that_mixture_meV_per_atom": 8}, "notes_on_the_results": {"notes": ["Through its 6 O, Ba1 shares faces with 2 Ir, edges with 9 Ba, and corners with 6 Ba (Ba–O–Ba 176°). Through its 8 O, Ba2 shares faces with 4 Ba and 2 Ir, edges with 5 Ba and 2 Ca, and corners with 6 Ba and 2 Ir. Through its 8 O, Ba3 shares faces with 4 Ba and 2 Ir, edges with 6 Ba and 1 Ca, and corners with 4 Ba, 2 Ca and 2 Ir. Through its 6 O, Ca shares faces with 2 Ir, edges with 9 Ba, and corners with 6 Ba. Through its 6 O, Ir shares faces with 7 Ba and 1 Ca, and corners with 6 Ba.", "The relaxed crystal is itself among the listed phases, one built by analogy with a form of Sr₇CaIr₂O₁₂.", "The magnetic order is undecided, since the lowest states are too close to rank with confidence.", "The gap depends on the order: in r²SCAN and on the same k-points, another state, with opposed spins and no net moment, has a gap that is 0.19 eV wider.", "A distortion to a lower symmetry strains the crystal by up to 0.6% and shifts atoms by up to 0.04 Å, which is averaged out in the structure that is given. Before that averaging, Ir has 6 O at 2.04 to 2.13 Å.", "The band gap is direct, at Γ. Both edges of the gap belong to the minority spin.", "Without a U, the gap in r²SCAN of a compound with moments on an open d shell can be several times too narrow.", "Spin–orbit coupling takes its largest spin moment from 0.47 to 0.12 μB.", "The two runs' gaps are 0.30 eV with the coupling and 0.15 eV without it. The gap with the coupling is given as it stands, so its difference from the ground state's own gap includes the change of PAW data. With the coupling, single spins ended up to 68° from their starting order and axis, so its changes include that.", "With spin–orbit coupling, Ir's spin density can point many ways within each atom, and r²SCAN has no unique form for that. The run with it takes the locally collinear form, which follows the spin's direction at each point. The gap and Ir's spin can depend strongly on that choice, and on the code. The projected form, which is our DFT code's default and takes only the spin along one axis, tends to give narrower gaps, and the multicollinear form wider ones. None is known to be the most accurate. We haven't tested this form's energies or densities of states against another code."]}, "run_times": {"relaxation_and_ground_state": ["The learned potential PET-MAD, first guess at the structure, which DFT may not use (22 atoms): 11 s on 4 vCPUs (Intel Xeon).", "Our DFT code, r²SCAN single point, 3 runs (22 atoms): from 22 s (108 k-points, light settings) to 29 s (32 k-points, spin-polarised) on 4 vCPUs (AMD EPYC), summing to 79 s.", "Our DFT code, r²SCAN single point, 24 runs (spin-polarised): from 13 s (22 atoms, 100 k-points, light settings) to 1.7 min (44 atoms, 64 k-points) on 16 vCPUs, summing to 16 min.", "Our DFT code, r²SCAN relaxation, 6 runs (spin-polarised): from 27 s (22 atoms, 108 k-points, 5 steps) to 2.5 min (22 atoms, 108 k-points, 11 steps) on 16 vCPUs (AMD EPYC), summing to 7.6 min.", "Our DFT code, r²SCAN single point with band energies, 2 runs (22 atoms, 108 k-points, spin-polarised): 33 s (bands at 5 k-points) and 77 s (bands at 113 k-points) on 16 vCPUs (AMD EPYC).", "Our DFT code, r²SCAN single point with band energies (22 atoms, 32 k-points, bands at 16 k-points, spin-polarised): 41 s on 16 vCPUs (Intel Xeon).", "Our DFT code, r²SCAN+SOC single point with band energies (22 atoms, 32 k-points, bands at 16 k-points, with a search for the band edges over many further k-points): 3.4 min on 16 vCPUs (Intel Xeon).", "Together these used 8.0 vCPU-hours."]}}